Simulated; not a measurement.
{"formula": "Ge2Se3S", "space_group": "Cm", "property": "Pockels effect", "method": {"name": "r²SCAN perturbation theory for χ⁽²⁾, the Raman tensors and the Born charges, and r²SCAN+rVV10 finite displacements for the vibrations at Γ, in a clamped cell at 0 K and at low optical frequency", "program": "The DFT code, with our own scripts for combining those by Veithen, Gonze and Ghosez's formula", "known_error": "In our tests on three crystals whose gaps in r²SCAN are under 1.5 eV, CdSe's r was 0.9 times the measured one, GaAs's 1.4 times, and CuCl's had the wrong sign."}, "notes": ["r is in Voigt's notation, with x along a, y along b and z normal to both. Symmetry gives the entries that aren't listed, and all change sign in the inverted crystal.", "Each largest value is over all polarisations of the light and directions of the field. The field's sense, which isn't given, is the one that makes r positive, and its parts' signs follow that.", "A field E changes the refractive index n by −n³rE/2.", "The electrons' and the ions' parts are given for the six largest entries only.", "The remaining notes are on the crystal's structure and ground state.", "The gap in r²SCAN+rVV10 is typically 20 to 30% too narrow, by our tests."], "caution": "The crystal's structure or ground state is in some doubt; see the notes after the results.", "values": {"largest_r_pm_per_V": 1.12, "largest_n3r_pm_per_V": 9.99, "largest_n3r_over_the_permittivity_along_the_field_pm_per_V": 2.1, "of_the_largest_r": {"light_polarised": "at θ = 3° from z and φ = 180° from x", "field": "at θ = 7° from z and φ = 0° from x", "electrons_part_pm_per_V": 0.73, "ions_part_pm_per_V": 0.39, "clamped_permittivity_along_the_field": 4.77, "vibrations_that_give_most": [{"frequency_cm-1": 409, "part_pm_per_V": 0.75, "kinetic_energy": "69% on S and 30% on Ge"}, {"frequency_cm-1": 101, "part_pm_per_V": 0.63, "kinetic_energy": "75% on Se and 17% on Ge"}, {"frequency_cm-1": 248, "part_pm_per_V": -0.57, "kinetic_energy": "69% on Se, 20% on Ge and 12% on S"}]}, "r_pm_per_V": {"r33": -1.11, "r11": 0.83, "r42": 0.16, "r31": -0.16, "r23": 0.12, "r51": -0.12, "r53": 0.07, "r21": -0.07, "r13": -0.03, "r62": -0.01}, "electrons_parts_pm_per_V": {"r33": -0.75, "r11": 0.78, "r42": 0.27, "r31": 0.2, "r23": 0.17, "r51": 0.0}, "ions_parts_pm_per_V": {"r33": -0.36, "r11": 0.06, "r42": -0.11, "r31": -0.36, "r23": -0.04, "r51": -0.11}, "refractive_indices_for_light_polarised": {"at θ = 14° from z and φ = 180° from x": 2.067, "at θ = 76° from z and φ = 0° from x": 2.216, "along b": 2.649}}, "structure": {"cell": {"a": 10.997, "b": 6.062, "c": 6.196, "beta": 124.58}, "sites": [["Ge", "4b", 0, 0.2476, 0], ["Se", "2a", 0.1346, 0, 0.355], ["Se", "2a", 0.3659, 0, 0.081], ["Se", "2a", 0.6286, 0, 0.9065], ["S", "2a", 0.8751, 0, 0.6771]], "relaxed_in": "r²SCAN+rVV10", "starting_structure": "a calculated one from the Open Quantum Materials Database"}, "ground_state": {"method": "r²SCAN+rVV10", "program": "dft", "energy_above_hull_meV_per_atom": 43, "magnetic_order": "none"}, "notes_on_the_results": {"notes": ["The electrons' response keeps r²SCAN's own gap, which is about 1.5 eV on its k-mesh, though a mesh can miss the band edges. The cell is clamped, as above its acoustic resonances, so the part that a piezoelectric strain adds is left out.", "The product n³r is largest for about the same light and field as r.", "The ratio of n³r to the clamped permittivity along the field is largest for about the same light and field as r.", "The remaining notes are on the crystal's structure and ground state.", "In a separate calculation of its elastic constants at 0 K, a strain lowered the structure's energy, so it came out mechanically unstable. These values are for it undistorted."]}, "run_times": {"this_property": ["r²SCAN DFPT Raman tensors and χ⁽²⁾ with their ground state (6 atoms, 4×4×4 k-mesh, 6×6×6 k-mesh for the density and further k-points of its own for the field's response): 2.6 min on 16 vCPUs (AMD EPYC).", "r²SCAN+rVV10 finite-difference Γ-point phonons with their ground state (6 atoms, 5×5×5 k-mesh): 69 s on 16 vCPUs (AMD EPYC).", "r²SCAN DFPT permittivity and Born charges with their ground state (6 atoms, 5×5×5 k-mesh, further k-points of its own for the field's response): 20 s on 16 vCPUs (AMD EPYC).", "Together these used 66 vCPU-minutes."]}}